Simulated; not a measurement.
{"formula": "C8H16Br4S2Te", "space_group": "P2_1/c", "property": "relaxed structure and formation energy", "method": {"name": "r²SCAN+rVV10", "program": "dft", "known_error": "On molecular and organic crystals with hydrogen in our tests, none with a Hubbard U, it put 14 formation energies 0.1 eV per atom below their measured enthalpies, and made volumes 5% too small, on average. Its competing phases and elements may have used any of our builds. Put on one zero, their energies agreed within 0.13 meV per atom in nine of ten, but about one magnetic run in fifty ended in another state."}, "notes": ["The values with spin–orbit coupling rest on a further run, with no atom moved. All the others leave it out.", "The hull is built from a list of measured and predicted phases of these elements, in the same method. Most of those were relaxed by a learned potential and then loosely by DFT, which in a few left the potential's cell as it was.", "The formation energy leaves out zero-point energy, which matters with so much hydrogen.", "The cohesive energy is relative to free atoms, and not to free molecules.", "The groups are judged by their atoms' distances, and leave out bonds to metals.", "A label such as C1 counts that element's sites, in the structure's order.", "Our list of phases has no other structure of this formula, so none was compared.", "In a crystal of molecules, the gap in r²SCAN+rVV10 was typically 35 to 45% narrower than by G₀W₀ in our tests.", "With spin–orbit coupling a gap in r²SCAN+rVV10 is usually too narrow, so it needn't be nearer the real one than the gap without."], "values": {"formation_energy_eV_per_atom": -0.209, "energy_above_hull_meV_per_atom": 21, "cohesive_energy_eV_per_atom": 3.88, "band_gap_eV": 2.16, "gap_is_direct": false, "least_direct_gap_eV": 2.21, "density_g_per_cm3": 2.69, "volume_Å3_per_atom": 12.43, "magnetic_order": "none", "formation_energy_with_spin_orbit_eV_per_atom": -0.208, "band_gap_with_spin_orbit_eV": 2.02, "least_direct_gap_with_spin_orbit_eV": 2.06, "covalent_groups_of_non_metals_per_formula_unit": {"C4H8S": 2, "TeBr4": 1}, "dimensions_of_bonding": 0, "is_polar": false, "nearest_neighbours_Å": {"C–H": 1.09, "C–S": 1.83, "Te–Br": 2.7}, "neighbours": {"C1 and C2": "2 H at 1.09 Å (109 to 110° apart), 1 C at 1.52 Å and 1 S at 1.83 Å (C–C–S 105 to 106°)", "C3 and C4": "2 H at 1.09 Å (108 to 109° apart) and 2 C at 1.52 Å (C–C–C 107°)", "H1, H2, H3, H4, H5, H6, H7 and H8": "1 C at 1.09 Å", "Te": "4 Br at 2.70 Å and 2 S at 2.79 Å [TeBr₄S₂ octahedron, angles 85 to 95°]", "S": "2 C at 1.83 Å (95° apart) and 1 Te at 2.79 Å", "Br1 and Br2": "1 Te at 2.70 Å"}, "lowest_mixture_of_other_formulas": [{"formula": "CH4", "space_group": "I-43m", "share_of_atoms": 0.645, "formation_energy_eV_per_atom": -0.258, "structure_is_from": "the Materials Project"}, {"formula": "TeBr4", "space_group": "C2/c", "share_of_atoms": 0.161, "formation_energy_eV_per_atom": -0.4, "structure_is_from": "the Materials Project"}, {"formula": "C", "share_of_atoms": 0.129}, {"formula": "S", "share_of_atoms": 0.065}], "energy_above_that_mixture_meV_per_atom": 21}, "structure": {"cell": {"a": 8.595, "b": 7.493, "c": 12.732, "beta": 109.99}, "sites": [["C", "4e", 0.2684, 0.1171, 0.5126], ["C", "4e", 0.2801, 0.1996, 0.7213], ["C", "4e", 0.4322, 0.0805, 0.6058], ["C", "4e", 0.4436, 0.2102, 0.7001], ["H", "4e", 0.2192, 0.0041, 0.4572], ["H", "4e", 0.2479, 0.181, 0.2584], ["H", "4e", 0.2721, 0.0835, 0.7712], ["H", "4e", 0.2754, 0.2342, 0.4634], ["H", "4e", 0.434, 0.5574, 0.134], ["H", "4e", 0.4627, 0.1546, 0.1744], ["H", "4e", 0.4535, 0.6776, 0.7239], ["H", "4e", 0.4648, 0.5994, 0.9247], ["Te", "2a", 0, 0, 0], ["S", "4e", 0.1207, 0.1642, 0.5843], ["Br", "4e", 0.0895, 0.66, 0.7019], ["Br", "4e", 0.2902, 0.6032, 0.4806]], "relaxed_in": "r²SCAN+rVV10", "before_relaxation": {"source": "a measured one from the Crystallography Open Database", "space_group": "P2_1/c", "cell": {"a": 8.624, "b": 7.554, "c": 12.772, "beta": 109.86}, "sites": [["C", "4e", 0.2652, 0.1185, 0.5116], ["C", "4e", 0.2722, 0.1999, 0.7188], ["C", "4e", 0.4262, 0.0814, 0.6054], ["C", "4e", 0.4366, 0.2095, 0.699], ["H", "4e", 0.2298, 0.0139, 0.4627], ["H", "4e", 0.2517, 0.1894, 0.2535], ["H", "4e", 0.2713, 0.0994, 0.7683], ["H", "4e", 0.2776, 0.2203, 0.4663], ["H", "4e", 0.4282, 0.5423, 0.1315], ["H", "4e", 0.4567, 0.1688, 0.178], ["H", "4e", 0.4721, 0.6758, 0.7326], ["H", "4e", 0.4791, 0.5988, 0.9207], ["Te", "2a", 0, 0, 0], ["S", "4e", 0.1157, 0.1691, 0.5812], ["Br", "4e", 0.0932, 0.6587, 0.6996], ["Br", "4e", 0.2853, 0.6006, 0.4773]]}}, "measured": ["Measured at 100 K: a = 8.624 Å, b = 7.554 Å, c = 12.772 Å and β = 109.86° (Hector et al., Dalton transactions, 2012; COD 7020211). The relaxed volume is 1.5% smaller. In the measured cell, the relaxed fractional coordinates put every atom but H within 0.07 Å of its measured place, and every H within 0.17 Å. A measured place of H is often rough, above all where it was found with X-rays, which hardly see H and put it too near the atom that it is bonded to."], "notes_on_the_results": {"notes": ["DFT reaches this structure both by itself and after a learned potential has taken the relaxation's first steps. No distortion of lower symmetry was looked for, except any that an order of spins or orbitals brings, so the crystal may be unstable against one.", "The strongest bonds, judged by their lengths, form separate C₈H₁₆TeS₂Br₄ groups, and the shortest contact between those is H–H at 2.27 Å. Between atoms other than H it is S–S at 3.45 Å.", "The formation energy is relative to graphite, H₂ molecules, trigonal Te, orthorhombic S₈ and solid Br₂.", "No moments survive from a start with parallel spins.", "The band gap is indirect, from a point near k = (0.5, 0.33, −0.04) to the zone-boundary point k = (0.5, 0, 0). At their nearest, the two edges' k-points lie 0.28 Å⁻¹ apart. The least direct gap lies at the zone-boundary point k = (0.5, 0, 0). Here k is in the reciprocal axes of the conventional cell."]}, "run_times": {"relaxation_and_ground_state": ["The learned potential PET-MAD, first guess at the structure, which DFT may not use (62 atoms): 27 s on 4 vCPUs (Intel Xeon).", "r²SCAN+rVV10 single point, 3 runs (62 atoms, 12 k-points): from 8 s to 22 s (both of those: spin-polarised) on 16 vCPUs, summing to 40 s.", "r²SCAN+rVV10 relaxation, 4 runs (62 atoms): from 15 s (12 k-points, 5 steps) to 21 s (12 k-points, 7 steps) on 16 vCPUs, summing to 72 s.", "r²SCAN+rVV10 single point with band energies, 3 runs (62 atoms, 12 k-points): from 14 s (bands at 33 k-points) to 23 s (bands at 61 k-points) on 16 vCPUs (AMD EPYC), summing to 52 s.", "r²SCAN+rVV10+SOC single point with band energies, 2 runs (62 atoms, 12 k-points): 24 s (bands at 13 k-points) and 29 s (with a search for the band edges over many further k-points) on 16 vCPUs (AMD EPYC).", "Together these used 60 vCPU-minutes."]}}